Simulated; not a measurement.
{"formula": "C10H8Cl2CuN2", "space_group": "P-1", "property": "refractive index and optical absorption", "method": {"name": "r²SCAN+rVV10 by independent particles, moved to HSE06's gap, without excitons, local fields, phonons or spin–orbit coupling", "program": "dft", "known_error": "We have no test on magnets, and in our tests on 54 other crystals with direct gaps over 1.2 eV, it missed the refractive index measured below the gap by 3% on average."}, "notes": ["In a magnet one shift for all transitions is crude, and those within an ion's own shell, which colour many such crystals, are missing. Local fields, which are strong in a molecule or a molecular ion, would lower the index most along its bonds, and can halve the birefringence.", "The onsets share the error of HSE06's gap. In our tests on 44 magnetic insulators of 3d metals, HSE06 missed the measured gap, mostly an edge of absorption, by 0.7 eV on average, and was usually too wide.", "Coordinates of k are in the reciprocal axes of the conventional cell.", "The remaining notes are on the crystal's structure and ground state.", "r²SCAN binds monovalent Cu in halides too weakly against divalent Cu and the metal, by 0.3 to 0.5 eV for each Cu atom in our tests against measurement. So it makes the real CuCl, CuBr and CuI unstable, and halides with less Cu too stable.", "Without a U, the gap in r²SCAN+rVV10 of a compound with moments on an open d shell can be several times too narrow.", "r²SCAN+rVV10 can choose the wrong magnetic order, or give one to a crystal that really has none."], "caution": "The crystal's structure or ground state is in some doubt; see the notes after the results.", "structure": {"cell": {"a": 7.118, "b": 8.931, "c": 9.167, "alpha": 114.56, "beta": 104.99, "gamma": 97.96}, "sites": [["N", "2i", 0.0671, 0.1787, 0.3406], ["N", "2i", 0.3623, 0.3199, 0.6359], ["H", "2i", 0.1322, 0.3082, 0.9633], ["H", "2i", 0.1281, 0.8047, 0.3231], ["H", "2i", 0.137, 0.788, 0.8385], ["H", "2i", 0.2795, 0.1041, 0.0441], ["H", "2i", 0.2883, 0.6089, -0.0008], ["H", "2i", 0.3258, 0.9148, 0.5716], ["H", "2i", 0.411, 0.9308, 0.143], ["H", "2i", 0.4468, 0.4588, 0.1566], ["Cu", "2i", 0.2251, 0.4266, 0.4987], ["C", "2i", 0.0826, 0.8833, 0.8095], ["C", "2i", 0.0683, 0.8918, 0.2829], ["C", "2i", 0.0804, 0.1716, 0.8762], ["C", "2i", 0.1395, 0.0682, 0.3887], ["C", "2i", 0.1601, 0.0577, 0.9218], ["C", "2i", 0.2987, 0.1472, 0.5573], ["C", "2i", 0.3792, 0.0536, 0.6338], ["C", "2i", 0.4057, 0.6813, 0.1249], ["C", "2i", 0.4722, 0.8589, 0.2047], ["C", "2i", 0.4925, 0.5969, 0.2099], ["Cl", "2i", 0.055, 0.52, 0.3215], ["Cl", "2i", 0.4501, 0.6888, 0.672]], "relaxed_in": "r²SCAN+rVV10", "starting_structure": "a measured one from the Crystallography Open Database"}, "values": {"refractive_index_at_long_wavelengths": 1.86, "electronic_permittivity": 3.47, "refractive_index_at_589_nm": 1.92, "refractive_index_at_589_nm_by_polarisation": {"at 30° from a": 1.61, "at 5° from b": 1.99, "at 51° from c": 2.13}, "birefringence_at_long_wavelengths": 0.458, "birefringence_at_589_nm": 0.52, "abbe_number": 20, "onset_of_direct_absorption_at_1_per_μm_eV": 3.84, "onset_above_band_gap_eV": 0.57, "onset_of_direct_absorption_at_10_per_μm_eV": 4.54, "direct_absorption_at_589_nm_per_μm": 0, "efficiency_of_an_ideal_solar_cell_0.5_μm_thick_by_direct_absorption_percent": 0.5}, "ground_state": {"method": "r²SCAN+rVV10", "program": "dft", "energy_above_hull_meV_per_atom": 247, "magnetic_order": "ferromagnetic", "kind_of_order_is_decided_in_this_method": false}, "notes_on_the_results": {"notes": ["Every transition is moved up by 1.53 eV, which makes the least direct gap 3.27 eV, as in HSE06. That is also its band gap.", "The transition across r²SCAN+rVV10's least direct gap, at the zone-boundary point k = (0, 0.5, −0.5), is forbidden or nearly so: its Kane energy 2|p|²/m is under 0.01 eV. The first transition at that point whose mean Kane energy is 1 eV or more lies 1.67 eV higher.", "Direct absorption that is under 1 per μm, but can still matter in a thick piece, begins at the least direct gap of 3.27 eV.", "Some polarisation reaches 1 per μm at 3.81 eV, and at 3.90 eV all of them do, a spread of 0.10 eV. The first polarisation lies at 12° from a and the last at 16° from c, 81° apart.", "Up to 10 eV, the mean ε₂, smoothed by 0.1 eV, has peaks of 4.0 at 5.3 eV and 3.0 at 7.1 eV.", "The remaining notes are on the crystal's structure and ground state.", "The magnetic order is undecided, since the lowest states are too close to rank with confidence.", "The gap depends on the order: in r²SCAN+rVV10 and on the same k-points, another state, with opposed spins and no net moment, has a gap that is 0.12 eV wider."]}, "run_times": {"this_property": ["HSE06 single point with band energies (46 atoms, 18 k-points, bands at 6 k-points, spin-polarised): 54 s on 16 vCPUs (AMD EPYC).", "r²SCAN+rVV10 single point with independent-particle optics (46 atoms, 96 k-points, 208 bands, k·p interpolation between the k-points, spin-polarised): 2.4 min on 16 vCPUs (AMD EPYC).", "r²SCAN+rVV10 single point with independent-particle optics (46 atoms, 96 k-points, 1 k-point for the optics, 61 empty bands, spin-polarised): 74 s on 16 vCPUs (AMD EPYC).", "Together these used 73 vCPU-minutes."]}}